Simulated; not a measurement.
{"material": "LaScO₃/KTa₀.₂₅Sb₀.₇₅O₃ on KSbO₃(001)", "family": "junctions of perovskite oxides", "design": {"substrate": "KSbO3", "face": "001", "first": "LaScO3", "second": "KTa0.25Sb0.75O3"}, "junction": "LaScO₃/KTa₀.₂₅Sb₀.₇₅O₃ on KSbO₃(001)", "structure": "perovskite", "substrate": "KSbO₃", "face": "(001)", "method": {"program": "dft", "version": "0.2.0 for most permittivities and relaxations of superlattices", "settings": "PAW at 520 eV. Each layer is relaxed in r²SCAN as a strained bulk crystal. Its band edges are those of a dielectric-dependent hybrid, which is PBE0 with its share of exact exchange set once to the inverse of the layer's electronic permittivity in r²SCAN. r²SCAN adds the shifts from a finer k-mesh and from spin–orbit coupling. The potentials at the atoms of an r²SCAN superlattice line up the two layers, whose middles are held while the interfaces relax, and the barriers are the mean of its two interfaces'."}, "check_against_measurements": {"summary": "The barrier for holes was compared with five measured junctions (Schafranek et al., 2011; Treske et al., 2015; Baniecki et al., 2017; Kim et al., 2019; Hoffmann et al., 2026), which are too few for a verdict. Two of the five are photoemission values that their authors think 0.3 and 0.4 eV too small, and two more junctions were left out since laboratories disagree. Its mean error was 0.58 eV in a value, more than the measured values' mean size of 0.34 eV, and 0.43 eV in a change between two junctions, which beats predicting no change (0.73 eV) only through one of the five. Two barriers calculated as 1.1 eV were measured as 0.16 and 0.30 eV, and one calculated as −0.54 eV as 0.15 eV. HSE06, which hadn't been chosen beforehand, did better on the same five, with 0.37 eV in a value and 0.16 eV in a change. The barrier for electrons did worse than predicting no change, with a mean error of 1.2 eV on six junctions, whose values were derived from valence offsets and gaps, or from tunnelling fits that their authors call underestimates (Kim et al., 2017 and 2019; Cho et al., 2021). Alloys and the gaps are unchecked.", "properties": {"barrier for holes": {"bar": "missed, with too few cases, an error in a change of 0.43 eV, against a bar of 0.35 and 0.73 for predicting no change, and an error in a value of 0.58 eV, against a bar of 0.17", "least_change_taken_as_resolved": "0.75 eV"}}, "failed": {"barrier for electrons": "an error in a change of 0.83 eV, against a bar of 0.13 and 0.27 for predicting no change"}}, "warnings": "An alloy is one small ordered cell, the interfaces are undoped, and the atoms don't vibrate. Whether a layer could be grown, or would relax its strain, separate or take another structure, is untested. Each bulk layer keeps a centre of inversion, so a ferroelectric is calculated unpolarised. The superlattice's free planes can polarise. In five junctions with a titanate, barring their moves in the plane changed the r²SCAN line-up by up to 0.05 eV. Relaxed in the DFT code's r²SCAN, eleven alloys' lattice constants lay from 0.1% below to 0.8% above the interpolated ones, so an alloy's strains can be out by that much. Two B cations in equal amounts are in rock-salt order, whose gap may be far from a random alloy's. The layers share an AO plane at one interface and a BO₂ plane at the other, and the barriers are the mean of the two. Those planes leave no charge even where the cations' valences differ, so any electron gas is left out.", "definitions": "The barrier for electrons is the second layer's conduction edge less the first's, and that for holes is the first's valence edge less the second's. Of the four methods, the last is the result, and the only one that the check against measurements speaks of. The substrate only sets the lattice in the plane. Strain is positive under tension, against a lattice that in an alloy is interpolated linearly between calculated ones.", "barriers_from_the_first_layer_into_the_second_eV": {"r²SCAN": {"electrons": -3.419, "holes": 0.472}, "HSE06": {"electrons": -3.904, "holes": 0.619}, "dielectric-dependent hybrid": {"electrons": -3.8, "holes": 0.768}, "that hybrid with spin–orbit coupling": {"electrons": -3.8, "holes": 0.777}}, "calculated_alignment": "staggered (type II)", "layers": [{"material": "LaScO₃", "is_an_ordered_model_of_an_alloy": false, "strains_along_the_cell_vectors_in_the_plane_percent": [-2.22, -2.22], "principal_strains_in_the_plane_percent": [-2.22, -2.22], "strain_along_the_growth_percent": 1.84, "mean_bonds_A": {"Sc–O": 2.085}, "mean_B_O_B_angles_degrees": {"in the plane": 148.2, "across the plane": 150.7}, "electronic_permittivity_r2scan": 4.65, "share_of_exact_exchange": 0.215, "orbitals_of_the_edges_r2scan": {"valence": {"O 2p": 0.959, "La 5p": 0.011, "La 5d": 0.019, "La 4f": 0.006}, "conduction": {"O 2p": 0.027, "Sc 3d": 0.632, "La 5d": 0.113, "La 4f": 0.226}}, "gap_eV": {"r²SCAN": 4.49, "HSE06": 5.821, "dielectric-dependent hybrid": 6.208, "that hybrid with spin–orbit coupling": 6.208}, "structure_before_relaxing_A": {"symbols": ["O", "O", "O", "O", "O", "O", "O", "O", "O", "O", "O", "O", "Sc", "Sc", "Sc", "Sc", "La", "La", "La", "La"], "cell": [[5.606, 0.0, 0.0], [0.0, 5.606, 0.0], [0.0, 0.0, 8.216701]], "positions": [[1.26135, 1.54165, -0.205435], [4.06435, 1.26135, 0.205435], [1.54165, 4.34465, -0.205435], [4.34465, 4.06435, 0.205435], [0.280276, 0.0, 2.054175], [2.522724, 2.803, 2.054175], [1.26135, 1.54165, 4.313785], [4.06435, 1.26135, 3.902916], [1.54165, 4.34465, 4.313785], [4.34465, 4.06435, 3.902916], [-0.280276, 0.0, 6.162526], [3.083276, 2.803, 6.162526], [0.0, 0.0, 0.0], [2.803, 2.803, 0.0], [0.0, 0.0, 4.10835], [2.803, 2.803, 4.10835], [2.803, 0.0, 2.054175], [0.0, 2.803, 2.054175], [2.803, 0.0, 6.162526], [0.0, 2.803, 6.162526]]}, "structure_after_relaxing_A": {"symbols": ["O", "O", "O", "O", "O", "O", "O", "O", "O", "O", "O", "O", "Sc", "Sc", "Sc", "Sc", "La", "La", "La", "La"], "cell": [[5.606, 0.0, 0.0], [0.0, 5.606, 0.0], [0.0, 0.0, 8.256083]], "positions": [[1.140621, 1.665474, 7.830633], [3.943621, 1.137526, 0.42545], [1.662379, 4.468474, 7.830633], [4.465379, 3.940526, 0.42545], [0.520794, 0.141247, 2.064021], [2.282206, 2.944247, 2.064021], [1.140621, 1.665474, 4.553491], [3.943621, 1.137526, 3.702592], [1.662379, 4.468474, 4.553491], [4.465379, 3.940526, 3.702592], [5.085206, -0.141247, 6.192062], [3.323794, 2.661753, 6.192062], [0.0, -0.0, -0.0], [2.803, 2.803, -0.0], [0.0, -0.0, 4.128042], [2.803, 2.803, 4.128042], [2.864271, -0.21221, 2.064021], [-0.061271, 2.59079, 2.064021], [2.741729, 0.21221, 6.192062], [0.061271, 3.01521, 6.192062]]}}, {"material": "KTa₀.₂₅Sb₀.₇₅O₃", "is_an_ordered_model_of_an_alloy": true, "strains_along_the_cell_vectors_in_the_plane_percent": [-0.18, -0.18], "principal_strains_in_the_plane_percent": [-0.18, -0.18], "strain_along_the_growth_percent": -0.08, "mean_bonds_A": {"Ta–O": 1.985, "Sb–O": 1.982}, "mean_B_O_B_angles_degrees": {"in the plane": 180.0, "across the plane": 180.0}, "electronic_permittivity_r2scan": 4.17, "share_of_exact_exchange": 0.24, "orbitals_of_the_edges_r2scan": {"valence": {"O 2p": 1.0}, "conduction": {"O 2s": 0.202, "O 2p": 0.227, "Ta 6s": 0.033, "Ta 5d": 0.006, "Sb 5s": 0.514, "K 4s": 0.013}}, "gap_eV": {"r²SCAN": 1.544, "HSE06": 2.537, "dielectric-dependent hybrid": 3.177, "that hybrid with spin–orbit coupling": 3.186}, "structure_before_relaxing_A": {"symbols": ["O", "O", "O", "O", "O", "O", "O", "O", "O", "O", "O", "O", "Ta", "Sb", "Sb", "Sb", "K", "K", "K", "K"], "cell": [[5.606, 0.0, 0.0], [0.0, 5.606, 0.0], [0.0, 0.0, 7.950497]], "positions": [[1.26135, 1.54165, -0.198768], [4.06435, 1.26135, 0.198768], [1.54165, 4.34465, -0.198768], [4.34465, 4.06435, 0.198768], [0.280292, 0.0, 1.987624], [2.522708, 2.803, 1.987624], [1.26135, 1.54165, 4.174017], [4.06435, 1.26135, 3.776481], [1.54165, 4.34465, 4.174017], [4.34465, 4.06435, 3.776481], [-0.280292, 0.0, 5.962873], [3.083292, 2.803, 5.962873], [0.0, 0.0, 0.0], [2.803, 2.803, 0.0], [0.0, 0.0, 3.975249], [2.803, 2.803, 3.975249], [2.803, 0.0, 1.987624], [0.0, 2.803, 1.987624], [2.803, 0.0, 5.962873], [0.0, 2.803, 5.962873]]}, "structure_after_relaxing_A": {"symbols": ["O", "O", "O", "O", "O", "O", "O", "O", "O", "O", "O", "O", "Ta", "Sb", "Sb", "Sb", "K", "K", "K", "K"], "cell": [[5.606, 0.0, 0.0], [0.0, 5.606, 0.0], [-9.1e-05, 4.4e-05, 7.935755]], "positions": [[1.402266, 1.402282, 7.935584], [4.203762, 1.402359, 0.000265], [1.402146, 4.203685, 7.93549], [4.203642, 4.203762, 0.00017], [0.000261, -2.8e-05, 1.987455], [2.802505, 2.803125, 1.98842], [1.401218, 1.402882, 3.968128], [4.203094, 1.40129, 3.967485], [1.402815, 4.204754, 3.96827], [4.20469, 4.203162, 3.967627], [5.605647, 7.1e-05, 5.9483], [2.803404, 2.802919, 5.947335], [0.0, -0.0, -0.0], [2.803, 2.803, -0.0], [-4.6e-05, 2.2e-05, 3.967877], [2.802954, 2.803022, 3.967877], [2.802964, 4.2e-05, 1.99421], [-0.000137, 2.803041, 1.994211], [2.802945, 2e-06, 5.941545], [4.6e-05, 2.803003, 5.941544]]}}], "superlattice": {"thicknesses_A": {"KTa₀.₂₅Sb₀.₇₅O₃": 21.8, "LaScO₃": 26.8}, "atoms_held": [1, 3, 6, 8, 11, 14, 17, 20, 23, 26, 29, 31, 34, 36, 39, 42, 45, 48, 51, 53, 56, 59, 63, 66, 70, 73, 76, 79, 82, 85, 89, 92, 95, 98, 102, 105, 108, 111, 115, 118], "structure_before_relaxing_A": {"symbols": ["O", "O", "O", "O", "O", "O", "O", "O", "O", "O", "O", "O", "O", "O", "O", "O", "O", "O", "O", "O", "O", "O", "O", "O", "O", "O", "O", "O", "O", "O", "O", "O", "O", "Ta", "Ta", "Ta", "Sb", "Sb", "Sb", "Sb", "Sb", "Sb", "Sb", "Sb", "K", "K", "K", "K", "K", "K", "K", "K", "K", "K", "K", "O", "O", "O", "O", "O", "O", "O", "O", "O", "O", "O", "O", "O", "O", "O", "O", "O", "O", "O", "O", "O", "O", "O", "O", "O", "O", "O", "O", "O", "O", "O", "O", "O", "O", "O", "O", "O", "O", "O", "Sc", "Sc", "Sc", "Sc", "Sc", "Sc", "Sc", "Sc", "Sc", "Sc", "Sc", "Sc", "Sc", "La", "La", "La", "La", "La", "La", "La", "La", "La", "La", "La", "La", "La"], "cell": [[5.606, 0.0, 0.0], [0.0, 5.606, 0.0], [-0.00025, 0.000121, 48.655596]], "positions": [[1.402107, 1.402359, 48.655425], [1.402266, 1.402282, 7.935584], [1.402175, 1.402326, 15.871339], [4.203671, 1.402403, 7.93602], [4.20358, 1.402447, 15.871775], [1.401987, 4.203762, 48.655331], [1.402146, 4.203685, 7.93549], [1.402055, 4.203729, 15.871245], [4.203551, 4.203806, 7.935925], [4.20346, 4.20385, 15.87168], [0.000261, 5.605972, 1.987455], [0.00017, 5.606016, 9.92321], [7.9e-05, 6e-05, 17.858965], [2.802505, 2.803125, 1.98842], [2.802414, 2.803169, 9.924175], [2.802323, 2.803213, 17.85993], [1.401218, 1.402882, 3.968128], [1.401127, 1.402926, 11.903883], [1.401036, 1.40297, 19.839638], [4.203094, 1.40129, 3.967485], [4.203003, 1.401334, 11.90324], [4.202912, 1.401378, 19.838995], [1.402815, 4.204754, 3.96827], [1.402724, 4.204798, 11.904025], [1.402633, 4.204842, 19.83978], [4.20469, 4.203162, 3.967627], [4.204599, 4.203206, 11.903382], [4.204508, 4.20325, 19.839137], [5.605647, 7.1e-05, 5.9483], [5.605556, 0.000115, 13.884055], [2.803404, 2.802919, 5.947335], [2.803313, 2.802963, 13.88309], [2.803222, 2.803007, 21.818845], [0.0, 0.0, 0.0], [5.605909, 4.4e-05, 7.935755], [5.605818, 8.8e-05, 15.87151], [2.802909, 2.803044, 7.935755], [2.802818, 2.803088, 15.87151], [5.605954, 2.2e-05, 3.967877], [5.605863, 6.6e-05, 11.903632], [5.605772, 0.00011, 19.839387], [2.802954, 2.803022, 3.967877], [2.802863, 2.803066, 11.903632], [2.802772, 2.80311, 19.839387], [2.802964, 4.2e-05, 1.99421], [2.802873, 8.6e-05, 9.929965], [2.802782, 0.00013, 17.86572], [5.605863, 2.803041, 1.994211], [5.605772, 2.803085, 9.929966], [5.605681, 2.803129, 17.865721], [2.802945, 5.606002, 5.941545], [2.802854, 4.6e-05, 13.8773], [4.6e-05, 2.803003, 5.941544], [-4.5e-05, 2.803047, 13.877299], [5.605864, 2.803091, 21.813054], [1.140371, 1.665595, 23.461897], [1.140371, 1.665595, 31.71798], [1.140371, 1.665595, 39.974063], [3.943371, 1.137647, 24.312797], [3.943371, 1.137647, 32.56888], [3.943371, 1.137647, 40.824963], [3.943621, 1.137526, 0.42545], [1.662129, 4.468595, 23.461897], [1.662129, 4.468595, 31.71798], [1.662129, 4.468595, 39.974063], [4.465129, 3.940647, 24.312797], [4.465129, 3.940647, 32.56888], [4.465129, 3.940647, 40.824963], [4.465379, 3.940526, 0.42545], [0.520544, 0.141368, 25.951368], [0.520544, 0.141368, 34.207451], [0.520544, 0.141368, 42.463534], [2.281956, 2.944368, 25.951368], [2.281956, 2.944368, 34.207451], [2.281956, 2.944368, 42.463534], [1.140371, 1.665595, 28.440838], [1.140371, 1.665595, 36.696921], [1.140371, 1.665595, 44.953004], [3.943371, 1.137647, 27.589939], [3.943371, 1.137647, 35.846022], [3.943371, 1.137647, 44.102105], [1.662129, 4.468595, 28.440838], [1.662129, 4.468595, 36.696921], [1.662129, 4.468595, 44.953004], [4.465129, 3.940647, 27.589939], [4.465129, 3.940647, 35.846022], [4.465129, 3.940647, 44.102105], [5.084956, 5.464874, 21.823326], [5.084956, 5.464874, 30.079409], [5.084956, 5.464874, 38.335492], [5.084956, 5.464874, 46.591575], [3.323544, 2.661874, 30.079409], [3.323544, 2.661874, 38.335492], [3.323544, 2.661874, 46.591575], [5.60575, 0.000121, 23.887347], [5.60575, 0.000121, 32.14343], [5.60575, 0.000121, 40.399513], [2.80275, 2.803121, 23.887347], [2.80275, 2.803121, 32.14343], [2.80275, 2.803121, 40.399513], [2.803, 2.803, -0.0], [5.60575, 0.000121, 28.015389], [5.60575, 0.000121, 36.271472], [5.60575, 0.000121, 44.527555], [2.80275, 2.803121, 28.015389], [2.80275, 2.803121, 36.271472], [2.80275, 2.803121, 44.527555], [2.864021, 5.393911, 25.951368], [2.864021, 5.393911, 34.207451], [2.864021, 5.393911, 42.463534], [5.544479, 2.590911, 25.951368], [5.544479, 2.590911, 34.207451], [5.544479, 2.590911, 42.463534], [2.741479, 0.212331, 21.823326], [2.741479, 0.212331, 30.079409], [2.741479, 0.212331, 38.335492], [2.741479, 0.212331, 46.591575], [0.061021, 3.015331, 30.079409], [0.061021, 3.015331, 38.335492], [0.061021, 3.015331, 46.591575]]}, "structure_after_relaxing_A": {"symbols": ["O", "O", "O", "O", "O", "O", "O", "O", "O", "O", "O", "O", "O", "O", "O", "O", "O", "O", "O", "O", "O", "O", "O", "O", "O", "O", "O", "O", "O", "O", "O", "O", "O", "Ta", "Ta", "Ta", "Sb", "Sb", "Sb", "Sb", "Sb", "Sb", "Sb", "Sb", "K", "K", "K", "K", "K", "K", "K", "K", "K", "K", "K", "O", "O", "O", "O", "O", "O", "O", "O", "O", "O", "O", "O", "O", "O", "O", "O", "O", "O", "O", "O", "O", "O", "O", "O", "O", "O", "O", "O", "O", "O", "O", "O", "O", "O", "O", "O", "O", "O", "O", "Sc", "Sc", "Sc", "Sc", "Sc", "Sc", "Sc", "Sc", "Sc", "Sc", "Sc", "Sc", "Sc", "La", "La", "La", "La", "La", "La", "La", "La", "La", "La", "La", "La", "La"], "cell": [[5.606, 0.0, 0.0], [0.0, 5.606, 0.0], [-0.00025, 0.000121, 48.655596]], "positions": [[1.239784, 1.481865, 48.212269], [1.402266, 1.402282, 7.935584], [1.394041, 1.405723, 15.848425], [4.203671, 1.402403, 7.93602], [4.196188, 1.405814, 15.899054], [1.481052, 4.380028, 48.200465], [1.402146, 4.203685, 7.93549], [1.39311, 4.205091, 15.845313], [4.203551, 4.203806, 7.935925], [4.196397, 4.205541, 15.896337], [0.121174, 5.615831, 1.957837], [0.00017, 5.606016, 9.92321], [0.070944, 0.001458, 17.855973], [2.710172, 2.812609, 2.036302], [2.802414, 2.803169, 9.924175], [2.684172, 2.816165, 17.855596], [1.401926, 1.389101, 4.021672], [1.401127, 1.402926, 11.903883], [1.404246, 1.397622, 19.992148], [4.219457, 1.395458, 3.932469], [4.203003, 1.401334, 11.90324], [4.142788, 1.361565, 19.718888], [1.391433, 4.20975, 4.022873], [1.402724, 4.204798, 11.904025], [1.47179, 4.298255, 20.006245], [4.215629, 4.217619, 3.933077], [4.204599, 4.203206, 11.903382], [4.201792, 4.207593, 19.728525], [5.58691, 0.001115, 5.968503], [5.605556, 0.000115, 13.884055], [2.832706, 2.803512, 5.944021], [2.803313, 2.802963, 13.88309], [2.974141, 2.744564, 21.749644], [-0.046837, 0.016359, 0.005985], [5.605909, 4.4e-05, 7.935755], [5.60997, 0.001978, 15.864007], [2.802909, 2.803044, 7.935755], [2.793314, 2.806331, 15.863695], [5.618225, 0.001039, 3.984014], [5.605863, 6.6e-05, 11.903632], [5.576765, 0.009875, 19.833028], [2.796923, 2.804125, 3.963591], [2.802863, 2.803066, 11.903632], [2.813816, 2.825301, 19.82633], [2.819491, -0.007531, 2.006024], [2.802873, 8.6e-05, 9.929965], [2.78919, 0.004683, 17.839243], [5.587763, 2.79437, 2.006117], [5.605772, 2.803085, 9.929966], [5.590431, 2.803903, 17.856319], [2.809361, 5.60622, 5.942496], [2.802854, 4.6e-05, 13.8773], [-0.00115, 2.80318, 5.942253], [-4.5e-05, 2.803047, 13.877299], [5.625551, 2.862593, 21.929384], [1.261336, 1.561189, 23.713015], [1.140371, 1.665595, 31.71798], [1.138027, 1.667925, 39.981291], [3.973302, 1.099263, 24.132561], [3.943371, 1.137647, 32.56888], [3.943262, 1.139551, 40.828015], [4.099247, 1.228237, -0.019721], [1.799951, 4.533726, 23.629838], [1.662129, 4.468595, 31.71798], [1.662381, 4.471439, 39.978753], [4.472477, 3.945913, 24.363396], [4.465129, 3.940647, 32.56888], [4.463944, 3.942591, 40.829622], [4.405671, 4.08578, -0.030696], [0.490918, 0.09573, 25.983144], [0.520544, 0.141368, 34.207451], [0.506094, 0.136862, 42.452097], [2.332036, 2.939853, 25.977213], [2.281956, 2.944368, 34.207451], [2.290372, 2.944854, 42.448605], [1.155389, 1.660456, 28.438402], [1.140371, 1.665595, 36.696921], [1.091159, 1.701263, 44.882935], [3.951828, 1.126183, 27.589234], [3.943371, 1.137647, 35.846022], [3.90801, 1.09511, 44.144977], [1.679016, 4.464273, 28.448396], [1.662129, 4.468595, 36.696921], [1.703999, 4.511699, 44.885709], [4.500885, 3.913058, 27.623594], [4.465129, 3.940647, 35.846022], [4.501226, 3.900897, 44.159036], [5.346999, 5.605858, 21.758757], [5.08954, 5.465101, 30.089058], [5.084956, 5.464874, 38.335492], [5.210385, 5.539122, 46.576896], [3.331829, 2.655742, 30.090698], [3.323544, 2.661874, 38.335492], [3.216902, 2.688247, 46.539341], [5.674763, -0.047254, 23.938131], [5.60575, 0.000121, 32.14343], [5.600544, 0.000798, 40.387258], [2.796512, 2.794064, 23.938925], [2.80275, 2.803121, 32.14343], [2.805456, 2.803949, 40.389224], [2.805008, 2.833823, 0.012281], [5.611077, -0.009107, 28.026693], [5.60575, 0.000121, 36.271472], [5.626187, -0.008856, 44.493667], [2.829303, 2.80316, 28.028861], [2.80275, 2.803121, 36.271472], [2.77955, 2.79731, 44.507642], [2.876379, 5.406682, 25.924739], [2.864021, 5.393911, 34.207451], [2.856202, 5.39003, 42.456534], [5.590501, 2.583679, 25.951608], [5.544479, 2.590911, 34.207451], [5.549737, 2.587705, 42.45947], [2.781356, 0.170239, 22.021709], [2.745664, 0.211479, 30.077457], [2.741479, 0.212331, 38.335492], [2.776763, 0.179998, 46.562146], [0.069894, 3.01391, 30.069038], [0.061021, 3.015331, 38.335492], [-0.015523, 2.950036, 46.568205]]}}, "run_times": ["r²SCAN relaxation of a strained layer in the DFT code, 4 runs (20 atoms): 29 to 86 s each on 16 vCPUs (AMD EPYC, Intel Xeon).", "r²SCAN bands and permittivity of a strained layer in the DFT code, 2 runs (20 atoms): 234 to 258 s each on 16 vCPUs (Intel Xeon).", "r²SCAN, HSE06, dielectric-dependent hybrid and spin–orbit levels of a strained layer in the DFT code, 2 runs (20 atoms): 289 to 313 s each on 16 vCPUs (AMD EPYC, Intel Xeon).", "r²SCAN relaxation of the superlattice (120 atoms): 251 s on 16 vCPUs (AMD EPYC)."]}